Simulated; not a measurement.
{"formula": "Ta2S", "space_group": "Pbcm", "property": "core-level shift in X-ray photoemission", "of": {"line": "S 2p", "reference": "2H-TaS₂, in space group 194"}, "method": {"name": "r²SCAN without spin–orbit coupling, with a core electron lifted to the Fermi level on one atom in a supercell of 72 atoms, and the valence electrons relaxed (ΔSCF). Our own script subtracts the reference crystal's result", "program": "VASP 6.6.1", "known_error": "In our tests on 43 lines of metals it missed the measured shifts by 0.3 eV on average, and Pd's and Pt's in intermetallics were about 0.6 too high."}, "notes": ["The sites of S are numbered as the structure lists them, and a value without a site is the mean over its atoms.", "A positive shift is a higher binding energy than the reference's. The initial-state part is from the level's depth in the ground state, and the screening part is positive where the hole is screened less well than in the reference. Satellites, vibrations and surfaces are left out.", "The level's depth is from the crystal's own cell, and the screening part from two runs of the supercell with the same settings, with the hole and without. There the hole's atom is a species of its own, and the others may have softer PAW files.", "The reference was calculated at its measured structure."], "structure": {"cell": {"a": 7.387, "b": 5.616, "c": 15.252}, "sites": [["Ta", "4d", 0.0088, 0.1329, 0.25], ["Ta", "4d", 0.3498, 0.8718, 0.25], ["Ta", "8e", 0.0956, 0.6045, 0.5908], ["Ta", "8e", 0.2822, 0.1043, 0.6544], ["S", "4c", 0.1778, 0.25, 0], ["S", "8e", 0.4126, 0.7334, 0.5982]], "relaxed_in": "r²SCAN", "starting_structure": "a measured one from the Crystallography Open Database"}, "values": {"binding_energy_from_the_fermi_level_eV": 162.62, "binding_energy_shift_eV": 1.81, "initial_state_part_eV": 1.67, "screening_part_eV": 0.14, "binding_energy_from_the_fermi_level_by_site_eV": {"S1": 163.26, "S2": 162.3}, "binding_energy_shift_by_site_eV": {"S1": 2.45, "S2": 1.49}, "initial_state_part_by_site_eV": {"S1": 2.31, "S2": 1.35}, "screening_part_by_site_eV": {"S1": 0.14, "S2": 0.14}, "counted_from": "the Fermi level", "reference_counted_from": "the Fermi level"}, "ground_state": {"method": "r²SCAN", "program": "our DFT code", "energy_above_hull_meV_per_atom": 27, "magnetic_order": "none"}, "notes_on_the_results": {"notes": ["The remaining notes are on the crystal's structure and ground state.", "An estimate puts this formula's other structure higher. It rests on a stored DFT result in our DFT code's r²SCAN+rVV10, shifted by a fit to the scale of our DFT code's r²SCAN. Only the shift depends on a structure that a learned potential relaxed."]}, "run_times": {"this_property": ["VASP, r²SCAN ground state with its core levels, 2 runs: 26 s (6 atoms, 900 k-points) and 18 min (36 atoms, 168 k-points) on 16 vCPUs.", "VASP, r²SCAN ΔSCF core-level binding energy from a ground state and a core-hole run, 3 runs: from 13 min (54 atoms, 48 k-points) to 18 min (72 atoms, 18 k-points) on 16 vCPUs, summing to 45 min.", "Together these used 17 vCPU-hours.", "Its runs, timed or not, include those on its reference."]}}